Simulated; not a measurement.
{"film": "amorphous In–Ga–Sn–Zn oxide (In:Ga:Sn:Zn = 2:1:1:2)", "defect": "one added H", "series": "Added H atoms in amorphous In–Ga–Sn–Zn oxide (In:Ga:Sn:Zn = 2:1:1:2), from site to site", "method": "Plane-wave PAW DFT in our DFT code, at the one k-point (¼, ¼, ¼) and at the film's own fixed lattice. r²SCAN found the structures, with the middle of a smooth cutoff at 330 eV in the searches and then at 540 eV. HSE06, DD-PBE0 and HISS are single points at those structures, at 510 eV. DD-PBE0 has 1/ε∞ = 0.259 of exact exchange, by the film's calculated ε∞, and HISS is a double range-separated hybrid. An even number of electrons was relaxed without spin, and then tested for a lower magnetic state in r²SCAN, but in the hybrids only at saddles with a narrow gap. \"HSE06, relaxed\" is no single point, but has each structure converged again in HSE06. At each charge DFT relaxed starting structures about the site, and for a full shell that stayed there a learned potential proposed more. The lowest form at the site was taken, which needn't be the lowest in the cell. Where hops were searched, it then settled, step by step, into any lower minimum that it reaches with its electrons kept, either over less than 0.2 eV or, if that minimum is no hop away, by a way no higher than its lowest hop. Values are for the settled form unless they say otherwise. H was searched throughout one sphere, of radius 3.5 Å about an O, so its forms lie at different places. At +1 it's a hydroxyl. At −1 it was searched as H⁻ on metal, and separately as a hydroxyl beside two electrons that metals trap within 4.2 Å of the H, and a level takes the lower of those in each method unless it says otherwise. That second search mostly began by drawing two metals together as the O between them made way, or by making room for a lone pair on any Sn, Sb or Ge. It had no learned potential, hops or settling, so how fast its form arises is unknown, and charge 0 wasn't started from it. A hop moves an O or H by over 1.5 Å to another site, or changes what an H is bonded to. It keeps any trapped electrons at every minimum and saddle on its way, and in r²SCAN has a barrier back of at least 0.15 eV. Its barrier is r²SCAN's highest saddle over the start, with no zero-point energy or correction for images. Where it has several, those within 0.1 eV of that one were tested too, and some lower ones, as where its prefactor is large. Its rate adds the waiting time over any of them that lengthens the wait by a quarter or more in some method. An untested one may still be the slowest. A rate is along that one way, and counts no time in any minimum but the start. A hop's end may fall further. A single hop may be undone, so these aren't the activation energies of diffusion. Climbing-image nudged elastic bands (NEBs) ran towards the likeliest neighbouring minima. A saddle was sought at each hump, and any that converged was relaxed down both sides, until saddles, or NEBs with no hump, joined the two ends, or a few rounds had run. The lowest hops found are given, with each sort of end in turn. Rates are from harmonic transition-state theory with quantum modes and no thermal expansion, times Skodje and Truhlar's tunnelling factor for a parabolic barrier. A prefactor is one saddle's rate divided by exp(−barrier/kT), so it includes the zero-point energy, which the barrier leaves out. Every method's rate has r²SCAN's prefactor, in which any other mode within 15 cm⁻¹ of zero counts as 15. The modes are the whole cell's, at the lower cutoff. Structures and charges are r²SCAN's. A metal counts as bonded to O and to H within 2.65 and 2.45 Å for In, 2.35 and 2.2 Å for Ga, 2.6 and 2.35 Å for Sn and 2.5 and 2.25 Å for Zn. A bond to O is broken or made if it passes that by 0.15 Å on both sides. Coordinates are in Å from the O, the vacant site, the H or the middle of two H.", "film's_making": "The film is modelled by 6 cubic and periodic cells of 145 atoms, with no surface and no hydrogen of their own. They're fully oxidised (In at +3, Ga at +3, Sn at +4, Zn at +2), so no cation dopes them, and they have no carriers. A learned potential cooled each from a melt, at 30 K/ps from 1,900 to 700 K, at no pressure. Its cations began mixed at random, and cells so small can't show whether they would separate. 1 more of this film's cells was dropped for beginning to crystallise. r²SCAN relaxed the cells to zero pressure, though a cube keeps a shear stress, mostly of 1 to 2 GPa, and aged them: it put a vacancy (neutral, and +2) or a proton at each O, or a hydride beside each metal atom, relaxed, undid that and relaxed again, and kept forms that were over 0.04 eV lower with no O–O or metal–metal bond. A wider search can still find lower ones. A sputtered or ALD film isn't made so, and its structure may differ.", "known_errors": "A random sample of defects was repeated, across some tens of amorphous oxides of In or Sn with various other cations. At the same structures, 55 r²SCAN barriers differed in VASP by 0.04 eV (root mean square; 5% of their mean). Against the RPA at the same structures, 227 barriers differed by 14% of their mean in r²SCAN, 8% in HSE06, 7% in DD-PBE0 and 18% in HISS (root mean squares). On average r²SCAN's were 7% lower, and HISS's 7% higher. The following tests are of the same methods in amorphous In–Ga–Zn oxides, and not in this film. At 34 sites r²SCAN's search was repeated with twice the effort and another seed. Of their 50 lowest barriers, 37 stayed within 0.05 eV. The rest moved by a median of 24%, and three several-fold, mostly as the defect began in another form. At the full cutoff and with opposite finite differences, 12 hops' r²SCAN prefactors moved by 0.08 of a decade (root mean square; 20%), but the harmonic approximation itself wasn't tested. Converged again in cells eight times as large, in r²SCAN at the lower cutoff, 61 barriers moved by 0.10 eV (root mean square; 12% of their mean), and most where the defect rearranges the film widely. Nine more had saddles whose filled level lay over r²SCAN's conduction edge or within 0.3 eV of it, and at least four of those ionised. Even with their electrons kept at the defect, the nine fell by 25% on average (17% in HSE06 at those structures), and two by over 75%. ", "lab_check": "Nothing that this method gives for defects in this film has been checked against measurements. Against six measured amorphous oxides with Sn or Mg, HSE06's gaps were on average 31% too narrow, and HISS's and DD-PBE0's 12 and 15% off (root mean squares). What follows is of the same method in oxides of In, Ga and Zn alone. We found no measurement of single hops in a film, or of H⁻'s, so only H⁺'s long-range diffusion was tested. For H⁺ in crystalline In₂O₃, HSE06's diffusivity at 450 °C was 6 times the measured one, within our bar of 30 times, but its activation energy was 44% (0.21 eV) too high, which misses our bar of 25%. In amorphous InGaZnO₄, HSE06's diffusivity (a geometric mean of eight cells) was off from four measured ones by a factor of 12 (from the logarithms' root mean square), within the bar of 30, being about 12 times too low at 100 °C and 19 times too high at 400. Its activation energy was 54% (0.44 eV) over the slope through those four, which misses the bar of 25%, and the other methods' were 46 to 68% over. The search was widened after the first comparison, in which HSE06 had a factor of 14 and 61%. The four are from one study, by way of a later paper's figure, of films rich in H whose ratio we took to be 1:1:1, and don't lie on one line: deuterium's slope up to 200 °C is 0.89 eV, and H's from 300 °C is 1.29. In crystalline ZnO, where we set no bar as measured slopes disagree, HSE06's diffusivity at 300 °C was about 85 times two measured ones, which traps may lower. Models of films' anneals and transistors' drift that were built on like calculations have missed their tests against measurements.", "cell": {"atoms": "In20 Ga10 Sn10 Zn20 O85", "side_Å": 12.19, "film's_density_g/cm³": 6.36}, "site": "cell 3, site 115, an O that was chosen at random, apart from its cell's others", "charges": [{"charge": "+1", "start": {"hydrogen_is": "a hydroxyl", "hydrogen": [{"nearest_O_Å": 0.974, "next_O_Å": 1.83, "between_those_O_Å": 2.7, "nearest_O's_metals": "Ga at 1.94 Å (6 O), In at 2.16 Å (5 O)", "Bader_charge_e": 0.6}]}, "search": "19 relaxations at neighbouring places, 32 NEBs and 38 saddles, after pooling with another search in this cell", "hops": [{"hop": "the proton moves to another O", "saddles_on_the_way": 2, "H_moves_Å": [3.1], "film's_change": {"furthest_move": "Zn by 0.77 Å", "move_over_0.5_Å": "1 Zn", "bonds_broken": "1 Zn–O", "bonds_made": "1 Zn–O"}, "saddle": {"its_unstable_mode_moves_most": "H", "hydrogen": [{"nearest_O_Å": 1.239, "next_O_Å": 1.26, "between_those_O_Å": 2.5, "nearest_O's_metals": "Sn at 2.09 Å (6 O), Sn at 2.11 Å (6 O)", "Bader_charge_e": 0.59}], "atoms_within_3.5_Å_of_the_moving_H_xyz": "H 0.00 0.00 0.00; O -0.51 0.94 0.63; O 0.54 -0.96 -0.62; O 2.04 1.20 -0.52; O -0.38 1.28 -2.04; Ga 1.19 0.10 -2.14; Sn -1.58 -0.34 1.89; O 0.18 -1.28 2.16; Sn 0.34 2.47 -0.56; O -2.36 -1.00 0.05; In 2.00 -1.29 0.97; Zn -1.16 -2.16 -0.88; Zn -2.21 0.59 -1.55; O -1.81 -1.23 -2.70", "imaginary_wavenumber_cm⁻¹": 1037}, "end": {"hydrogen_is": "a hydroxyl", "hydrogen": [{"nearest_O_Å": 0.991, "next_O_Å": 1.91, "between_those_O_Å": 2.9, "nearest_O's_metals": "Sn at 2.16 Å (6 O), Sn at 2.19 Å (6 O)", "Bader_charge_e": 0.59}]}, "end_over_the_start_eV": {"r²SCAN": 0.52, "HSE06": 0.53, "DD-PBE0": 0.53, "HISS": 0.54, "HSE06, relaxed": 0.57}, "barrier_eV": {"r²SCAN": 0.74, "HSE06": 0.77, "DD-PBE0": 0.78, "HISS": 0.85, "HSE06, relaxed": 0.81}, "barrier's_range_across_methods": {"eV": 0.1, "percent_of_their_mean": 13}, "zero-point_change_eV": -0.1, "rates": {"100 °C": {"prefactor_THz": 49.0, "log10_of_the_rate_per_second": {"r²SCAN": 3.7, "HSE06": 3.2, "DD-PBE0": 3.1, "HISS": 2.3, "HSE06, relaxed": 2.8}, "range_in_decades": 1.4, "H's_rate_over_D's": 4.5}, "250 °C": {"prefactor_THz": 15.0, "log10_of_the_rate_per_second": {"r²SCAN": 6.0, "HSE06": 5.7, "DD-PBE0": 5.6, "HISS": 5.0, "HSE06, relaxed": 5.4}, "range_in_decades": 1.0, "H's_rate_over_D's": 2.9}, "400 °C": {"prefactor_THz": 7.8, "log10_of_the_rate_per_second": {"r²SCAN": 7.3, "HSE06": 7.1, "DD-PBE0": 7.0, "HISS": 6.6, "HSE06, relaxed": 6.9}, "range_in_decades": 0.8, "H's_rate_over_D's": 2.3}}}, {"hop": "the proton moves to another O", "saddles_on_the_way": 1, "H_moves_Å": [1.72], "film's_change": {"furthest_move": "Zn by 0.78 Å", "move_over_0.5_Å": "1 Zn and 1 O", "bonds_broken": "2 In–O, 1 Ga–O and 1 Zn–O", "bonds_made": "1 In–O and 1 Zn–O"}, "saddle": {"its_unstable_mode_moves_most": "H", "hydrogen": [{"nearest_O_Å": 1.194, "next_O_Å": 1.31, "between_those_O_Å": 2.47, "nearest_O's_metals": "Ga at 2.03 Å (6 O), Zn at 2.10 Å (4 O), In at 2.17 Å (5 O)", "Bader_charge_e": 0.6}], "atoms_within_3.5_Å_of_the_moving_H_xyz": "H 0.00 0.00 0.00; O -0.17 1.02 -0.59; O 0.28 -0.86 0.95; In 1.11 1.69 1.02; Zn -2.15 0.37 -0.79; Zn 1.90 -1.65 -0.06; O -1.24 -0.98 -2.05; O -0.64 1.47 2.25; Zn -0.56 -0.36 2.81; Zn -0.68 -2.68 0.94; O 2.85 0.73 0.05; Ga 0.24 2.48 -1.95; O 2.12 -1.21 -2.05; O 0.59 -3.12 -0.43; Zn 0.15 -2.51 -2.23; Ga 2.82 0.47 -1.81", "imaginary_wavenumber_cm⁻¹": 1128}, "end": {"hydrogen_is": "a hydroxyl", "hydrogen": [{"nearest_O_Å": 0.975, "next_O_Å": 2.11, "between_those_O_Å": 3.0, "nearest_O's_metals": "Zn at 2.05 Å (4 O), Zn at 2.15 Å (4 O), Zn at 2.26 Å (5 O)", "Bader_charge_e": 0.57}]}, "end_over_the_start_eV": {"r²SCAN": 0.46, "HSE06": 0.43, "DD-PBE0": 0.43, "HISS": 0.4, "HSE06, relaxed": 0.47}, "barrier_eV": {"r²SCAN": 1.02, "HSE06": 1.07, "DD-PBE0": 1.08, "HISS": 1.16, "HSE06, relaxed": 1.11}, "barrier's_range_across_methods": {"eV": 0.14, "percent_of_their_mean": 13}, "zero-point_change_eV": -0.14, "rates": {"100 °C": {"prefactor_THz": 870.0, "log10_of_the_rate_per_second": {"r²SCAN": 1.1, "HSE06": 0.5, "DD-PBE0": 0.3, "HISS": -0.7, "HSE06, relaxed": 0.0}, "range_in_decades": 1.8, "H's_rate_over_D's": 6.2}, "250 °C": {"prefactor_THz": 180.0, "log10_of_the_rate_per_second": {"r²SCAN": 4.4, "HSE06": 3.9, "DD-PBE0": 3.8, "HISS": 3.1, "HSE06, relaxed": 3.6}, "range_in_decades": 1.3, "H's_rate_over_D's": 3.4}, "400 °C": {"prefactor_THz": 83.0, "log10_of_the_rate_per_second": {"r²SCAN": 6.3, "HSE06": 5.9, "DD-PBE0": 5.8, "HISS": 5.2, "HSE06, relaxed": 5.6}, "range_in_decades": 1.0, "H's_rate_over_D's": 2.5}}}, {"hop": "the proton moves to another O", "saddles_on_the_way": 3, "H_moves_Å": [3.89], "film's_change": {"furthest_move": "Zn by 1.25 Å", "move_over_0.5_Å": "2 Zn", "bonds_broken": "1 In–O and 3 Zn–O", "bonds_made": "2 Zn–O"}, "saddle": {"its_unstable_mode_moves_most": "H", "hydrogen": [{"nearest_O_Å": 0.979, "next_O_Å": 2.07, "between_those_O_Å": 2.74, "nearest_O's_metals": "Zn at 1.92 Å (4 O), Sn at 2.16 Å (6 O)", "Bader_charge_e": 0.55}], "atoms_within_3.5_Å_of_the_moving_H_xyz": "H 0.00 0.00 0.00; O -0.55 -0.74 0.32; O 0.65 1.57 1.18; Zn 0.39 -2.01 -0.77; Zn -1.00 1.17 -1.57; Sn -0.12 0.01 2.30; O 0.92 1.43 -1.73; O 2.13 -1.10 -0.75; O -0.49 -1.01 -2.52; O -1.85 0.94 2.01; O 1.64 -0.96 2.32; Zn -1.18 2.57 1.09; Sn 1.66 2.64 -0.27; Ga 2.43 0.22 -2.05; O -2.23 2.28 -0.63; In 3.27 -0.69 0.96", "imaginary_wavenumber_cm⁻¹": 95}, "end": {"hydrogen_is": "a hydroxyl", "hydrogen": [{"nearest_O_Å": 0.967, "next_O_Å": 2.49, "between_those_O_Å": 2.66, "nearest_O's_metals": "Zn at 1.97 Å (4 O), Zn at 2.12 Å (4 O), Sn at 2.23 Å (6 O)", "Bader_charge_e": 0.57}]}, "end_over_the_start_eV": {"r²SCAN": 0.6, "HSE06": 0.55, "DD-PBE0": 0.54, "HISS": 0.4, "HSE06, relaxed": 0.57}, "barrier_eV": {"r²SCAN": 1.03, "HSE06": 0.97, "DD-PBE0": 0.97, "HISS": 0.88, "HSE06, relaxed": 1.0}, "barrier's_range_across_methods": {"eV": 0.16, "percent_of_their_mean": 16}, "zero-point_change_eV": 0.04, "rates": {"100 °C": {"prefactor_THz": 2.0, "log10_of_the_rate_per_second": {"r²SCAN": -1.7, "HSE06": -0.8, "DD-PBE0": -0.8, "HISS": 0.5, "HSE06, relaxed": -1.2}, "range_in_decades": 2.1, "H's_rate_over_D's": 1.0}, "250 °C": {"prefactor_THz": 2.5, "log10_of_the_rate_per_second": {"r²SCAN": 2.4, "HSE06": 3.0, "DD-PBE0": 3.1, "HISS": 4.0, "HSE06, relaxed": 2.8}, "range_in_decades": 1.5, "H's_rate_over_D's": 1.0}, "400 °C": {"prefactor_THz": 2.8, "log10_of_the_rate_per_second": {"r²SCAN": 4.7, "HSE06": 5.2, "DD-PBE0": 5.2, "HISS": 5.9, "HSE06, relaxed": 5.0}, "range_in_decades": 1.2, "H's_rate_over_D's": 1.0}}}, {"hop": "the proton moves to another O", "saddles_on_the_way": 3, "H_moves_Å": [2.25], "film's_change": {"furthest_move": "O by 1.71 Å", "move_over_0.5_Å": "3 O, 1 Zn, 1 Ga and 1 Sn", "bonds_broken": "1 In–O, 1 Ga–O, 1 Sn–O and 4 Zn–O", "bonds_made": "2 In–O, 1 Ga–O, 1 Sn–O and 1 Zn–O"}, "saddle": {"its_unstable_mode_moves_most": "O", "hydrogen": [{"nearest_O_Å": 1.056, "next_O_Å": 1.5, "between_those_O_Å": 2.54, "nearest_O's_metals": "Ga at 1.88 Å (4 O), Zn at 2.12 Å (4 O), In at 2.42 Å (6 O)", "Bader_charge_e": 0.63}], "moving_O's_metals": "Ga at 1.84 Å (4 O), Zn at 1.96 Å (4 O), Zn at 2.37 Å (4 O)", "atoms_within_3.5_Å_of_the_moving_O_xyz": "O 0.00 0.00 0.00; H 1.49 0.03 0.03; Ga -0.52 1.13 -1.35; Zn 0.42 -1.91 -0.13; Zn -1.34 1.42 1.34; O 2.53 -0.15 0.16; O 0.40 2.20 1.42; O -1.44 -0.11 -2.32; O -2.08 1.82 -0.47; O -1.40 -2.49 -0.33; O 1.02 -2.27 1.70; Sn -2.63 -1.05 -1.06; O 0.26 2.72 -1.63; Zn 2.32 -0.84 2.15; O 1.65 -2.75 -1.36", "imaginary_wavenumber_cm⁻¹": 108}, "end": {"hydrogen_is": "a hydroxyl", "hydrogen": [{"nearest_O_Å": 0.973, "next_O_Å": 1.73, "between_those_O_Å": 2.59, "nearest_O's_metals": "Ga at 1.84 Å (5 O), Zn at 1.97 Å (4 O)", "Bader_charge_e": 0.61}]}, "end_over_the_start_eV": {"r²SCAN": 0.41, "HSE06": 0.49, "DD-PBE0": 0.49, "HISS": 0.46, "HSE06, relaxed": 0.52}, "barrier_eV": {"r²SCAN": 1.05, "HSE06": 1.1, "DD-PBE0": 1.1, "HISS": 1.09, "HSE06, relaxed": 1.13}, "barrier's_range_across_methods": {"eV": 0.08, "percent_of_their_mean": 7}, "zero-point_change_eV": -0.03, "rates": {"100 °C": {"prefactor_THz": 3.2, "log10_of_the_rate_per_second": {"r²SCAN": -1.6, "HSE06": -2.3, "DD-PBE0": -2.3, "HISS": -2.3, "HSE06, relaxed": -2.7}, "range_in_decades": 1.1, "H's_rate_over_D's": 1.6}, "250 °C": {"prefactor_THz": 2.2, "log10_of_the_rate_per_second": {"r²SCAN": 2.3, "HSE06": 1.8, "DD-PBE0": 1.8, "HISS": 1.8, "HSE06, relaxed": 1.5}, "range_in_decades": 0.8, "H's_rate_over_D's": 1.4}, "400 °C": {"prefactor_THz": 1.8, "log10_of_the_rate_per_second": {"r²SCAN": 4.4, "HSE06": 4.0, "DD-PBE0": 4.0, "HISS": 4.1, "HSE06, relaxed": 3.8}, "range_in_decades": 0.6, "H's_rate_over_D's": 1.3}}}]}, {"charge": "−1", "start": {"hydrogen_is": "H on metal", "hydrogen": [{"nearest_O_Å": 2.581, "its_metals": "Ga at 1.55 Å (3 O)", "Bader_charge_e": -0.38}]}, "search": "22 relaxations at neighbouring places, 15 NEBs and 20 saddles", "ionising": "It can give electrons to the conduction band, as it becomes a hydroxyl. In r²SCAN the lowest such way found has its top 1.00 eV over the start. That is only an upper bound, and has no rate, since the band lies well over its true edge at this k-point.", "hops": [{"hop": "H moves among the metals", "saddles_on_the_way": 2, "H_moves_Å": [3.49], "film's_change": {"furthest_move": "O by 1.36 Å", "move_over_0.5_Å": "2 O and 1 Ga", "bonds_broken": "1 In–O and 2 Zn–O", "bonds_made": "2 Ga–O, 1 Sn–O and 1 Zn–O"}, "saddle": {"its_unstable_mode_moves_most": "H", "hydrogen": [{"nearest_O_Å": 2.525, "its_metals": "Zn at 1.57 Å (3 O)", "Bader_charge_e": -0.36}], "atoms_within_3.5_Å_of_the_moving_H_xyz": "H 0.00 0.00 0.00; Zn -0.30 -1.52 0.26; O 2.39 0.00 0.81; Ga -0.26 2.38 -1.11; O 0.56 2.59 0.48; O -2.30 -1.40 -0.08; O -0.09 1.24 -2.43; O 0.01 -1.76 -2.21; O -0.08 -1.78 2.29; Zn -3.10 0.57 -0.62; O -2.12 2.32 -0.78; In 1.86 -0.99 2.54; In 2.51 2.04 0.69", "imaginary_wavenumber_cm⁻¹": 50}, "end": {"hydrogen_is": "H on metal", "hydrogen": [{"nearest_O_Å": 2.423, "its_metals": "Zn at 1.57 Å (3 O), In at 2.07 Å (6 O)", "Bader_charge_e": -0.4}]}, "end_over_the_start_eV": {"r²SCAN": 0.43, "HSE06": 0.35, "DD-PBE0": 0.36, "HISS": 0.32, "HSE06, relaxed": 0.34}, "barrier_eV": {"r²SCAN": 0.9, "HSE06": 0.88, "DD-PBE0": 0.89, "HISS": 0.89, "HSE06, relaxed": 0.88}, "barrier's_range_across_methods": {"eV": 0.02, "percent_of_their_mean": 3}, "zero-point_change_eV": -0.02, "other_saddles_that_slow_it": [{"over_r²SCAN's_highest_eV": {"r²SCAN": -0.04, "HSE06": -0.05, "DD-PBE0": -0.05, "HISS": -0.01}, "imaginary_wavenumber_cm⁻¹": 126, "zero-point_change_eV": -0.02, "prefactor_THz": {"100 °C": 11.0, "250 °C": 8.8, "400 °C": 7.9}}], "rates": {"100 °C": {"prefactor_THz": 6.5, "log10_of_the_rate_per_second": {"HSE06": 0.9, "DD-PBE0": 0.8, "HISS": 0.7, "HSE06, relaxed": 0.9}, "range_in_decades": 0.3, "H's_rate_over_D's": 1.3}, "250 °C": {"prefactor_THz": 5.9, "log10_of_the_rate_per_second": {"HSE06": 4.2, "DD-PBE0": 4.2, "HISS": 4.0, "HSE06, relaxed": 4.3}, "range_in_decades": 0.2, "H's_rate_over_D's": 1.2}, "400 °C": {"prefactor_THz": 5.6, "log10_of_the_rate_per_second": {"HSE06": 6.1, "DD-PBE0": 6.0, "HISS": 5.9, "HSE06, relaxed": 6.1}, "range_in_decades": 0.2, "H's_rate_over_D's": 1.1}}, "notes": ["At the saddle, in r²SCAN, the highest filled level lies over the conduction edge or within 0.3 eV of it, so in a larger cell the band may take its electrons.", "Its rates, and H's over D's (in r²SCAN), count the other saddle given too, while the barrier and the prefactor beside them are those of r²SCAN's highest alone. A height over it is from single points at both saddles, as the search left them, with spin tested only at a narrow gap. Relaxed HSE06 takes HSE06's."]}, {"hop": "H moves among the metals", "saddles_on_the_way": 2, "H_moves_Å": [3.78], "film's_change": {"furthest_move": "Ga by 1.15 Å", "move_over_0.5_Å": "2 Ga, 1 O, 3 Zn and 1 In", "bonds_broken": "1 In–O, 1 Ga–O and 3 Zn–O", "bonds_made": "2 In–O, 3 Ga–O and 4 Zn–O"}, "saddle": {"its_unstable_mode_moves_most": "H", "hydrogen": [{"nearest_O_Å": 2.423, "its_metals": "Ga at 1.66 Å (4 O)", "Bader_charge_e": -0.46}], "atoms_within_3.5_Å_of_the_moving_H_xyz": "H 0.00 0.00 0.00; Ga -0.42 1.59 -0.23; O -0.34 1.23 -2.06; O 0.20 2.01 1.46; O 1.78 -0.77 1.63; O -0.30 -2.33 -0.97; In 0.75 -0.64 -2.39; Zn -0.49 -2.30 1.10; O -2.38 1.57 -0.08; In 2.12 1.31 1.68; Zn -2.29 0.95 -2.16; O -2.47 -1.98 0.92; O 2.40 -1.71 -1.57; Zn -3.41 -0.09 0.50", "imaginary_wavenumber_cm⁻¹": 114}, "end": {"hydrogen_is": "H on metal", "hydrogen": [{"nearest_O_Å": 2.452, "its_metals": "Ga at 1.82 Å (4 O), In at 2.16 Å (5 O), In at 2.38 Å (6 O)", "Bader_charge_e": -0.53}]}, "end_over_the_start_eV": {"r²SCAN": 0.81, "HSE06": 0.8, "DD-PBE0": 0.81, "HISS": 0.96, "HSE06, relaxed": 0.78}, "barrier_eV": {"r²SCAN": 1.14, "HSE06": 1.19, "DD-PBE0": 1.21, "HISS": 1.42, "HSE06, relaxed": 1.19}, "barrier's_range_across_methods": {"eV": 0.28, "percent_of_their_mean": 23}, "zero-point_change_eV": -0.05, "rates": {"100 °C": {"prefactor_THz": 12.0, "log10_of_the_rate_per_second": {"r²SCAN": -2.3, "HSE06": -3.0, "DD-PBE0": -3.2, "HISS": -6.1, "HSE06, relaxed": -2.9}, "range_in_decades": 3.8, "H's_rate_over_D's": 1.3}, "250 °C": {"prefactor_THz": 8.8, "log10_of_the_rate_per_second": {"r²SCAN": 2.0, "HSE06": 1.5, "DD-PBE0": 1.3, "HISS": -0.7, "HSE06, relaxed": 1.5}, "range_in_decades": 2.7, "H's_rate_over_D's": 1.2}, "400 °C": {"prefactor_THz": 7.7, "log10_of_the_rate_per_second": {"r²SCAN": 4.4, "HSE06": 4.0, "DD-PBE0": 3.9, "HISS": 2.3, "HSE06, relaxed": 4.0}, "range_in_decades": 2.1, "H's_rate_over_D's": 1.2}}}]}], "note_on_the_runs": "A run of rough relaxations has up to four, with the time of all and the steps of the longest.", "run_times": ["rough r²SCAN relaxations of a search, in our DFT code, 11 runs (146 atoms): 120 to 1,690 s each on 4 vCPUs (AMD EPYC, Intel Xeon).", "rough r²SCAN bands, with their saddles and descents, in our DFT code, 47 runs (146 atoms): 236 to 4,110 s each on 4 vCPUs (AMD EPYC, Intel Xeon).", "r²SCAN saddle search and single point, in our DFT code, 7 runs (146 atoms): 138 to 863 s each on 8 vCPUs (AMD EPYC, Intel Xeon).", "a rough r²SCAN saddle and its descents, in our DFT code (146 atoms): 308 s on 4 vCPUs (Intel Xeon).", "single points in HSE06, DD-PBE0, HISS, with the search for lower states, in our DFT code, 12 runs (146 atoms): 38 to 116 s each on one H100.", "HSE06 saddle search and single point, in our DFT code, 6 runs (146 atoms): 27 to 34 s each on one H100.", "r²SCAN relaxation and single point, in our DFT code, 6 runs (146 atoms): 109 to 308 s each on 8 vCPUs (AMD EPYC, Intel Xeon).", "HSE06 relaxation and single point, in our DFT code, 6 runs (146 atoms): 21 to 33 s each on one H100.", "the whole cell's rough r²SCAN force constants, by finite differences, in our DFT code, 9 runs (146 atoms): 128 to 169 s each on one H100.", "single points in r²SCAN, HSE06, DD-PBE0, HISS, with the search for lower states, in our DFT code, 3 runs (146 atoms): 46 to 116 s each on one H100."]}